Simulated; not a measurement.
{"formula": "Fr2UF8", "space_group": "I4/mmm", "property": "orbital make-up of the electronic states", "method": {"name": "r²SCAN+U (U = 1 eV on uranium), with Löwdin's projections of the states", "program": "dft", "known_error": "We haven't tested it with a U on an f shell, and without a U another choice of orbitals often changes a share by 10 to 60% of itself, and typically moves a centre by 0.1 eV, or by 0.3 for an early metal's d and 0.7 for a metal's p."}, "notes": ["The DFT code projects the states on free atoms' orbitals, made orthogonal by Löwdin's method, and our own script averages over energy, so counts and shares are approximate.", "A shell's centre is the mean energy of the middle 80% of its filled states, over all its element's atoms, and its marks are the means around their 10% and 90% points. Its count includes its share of the bonds, so a formally empty shell has one too.", "What a shell has below the lowest energy that is counted, as in the 2s bands of N, O and F, is left out, so its count can be short.", "Energies are from the valence-band top, and states are counted down to −12 eV. A shell may have gaps between its marks, so its centre is a mean and needn't be a level. Weight in a distant band can pull a mark far out, and the centre too.", "The U lowers the filled states of the shell that it acts on and raises the empty ones, so these figures depend on its size.", "In reality the 5f states of U are much changed by spin–orbit coupling and by correlation, which are left out, so their figures are only a rough guide.", "The shares of the highest filled and the lowest empty state are means over any states that are degenerate with them. Those within 0.3 eV can differ, since a flatter band nearby can outweigh that state.", "The rest of the states lies in shells that aren't named, such as most elements' outer s, or in no orbital, as between the atoms. Most metals' empty p shells aren't projected on, so their neighbours' counts and shares take in part of that weight.", "The d shell of U is wide enough to take in part of the neighbours' states, so its weight in the filled states can be too high.", "The remaining notes are on the crystal's structure and ground state.", "Nearly all the compounds of Fr from which the hull is built are copies of like elements' compounds, so a missing competing phase is likelier than usual.", "In our tests on UO₂, CeO₂ and CeF₃, the gap in r²SCAN+U was about 1 to 3 eV too narrow (against the measured gaps in Chen and Kaltsoyannis, J. Phys. Chem. C 126, 11426, 2022; Lukens et al., Chemical Science, 2023; and Itoh et al., Journal of Luminescence, 2009).", "With spin–orbit coupling a gap in r²SCAN+U is usually too narrow, so it needn't be nearer the real one than the gap without."], "structure": {"cell": {"a": 7.209, "c": 11.381}, "sites": [["Fr", "4d", 0, 0.5, 0.25], ["U", "2a", 0, 0, 0], ["F", "16m", 0.1702, 0.1702, 0.1078]], "relaxed_in": "r²SCAN+U (U = 1 eV on uranium)", "starting_structure": "a guess, made by putting other elements into another crystal's structure, with its cell estimated from like compounds, by learned potentials and a fit to DFT's volumes"}, "values": {"filled_shells": {"U 6d": {"electrons_per_atom": 1.3, "centre_eV": -2.88, "lower_mark_eV": -3.6, "upper_mark_eV": -2.2}, "U 5f": {"electrons_per_atom": 2.2, "centre_eV": -1.61, "lower_mark_eV": -2.6, "upper_mark_eV": -0.7}, "F 2p": {"electrons_per_atom": 5.4, "centre_eV": -1.37, "lower_mark_eV": -3.1, "upper_mark_eV": -0.2}}, "shares_within_0.3_eV_of_the_valence_band_top_percent": {"F 2p": 98, "the rest": 2}, "shares_within_0.3_eV_of_the_conduction_band_bottom_percent": {"U 5f": 84, "F 2p": 14, "the rest": 3}, "shares_of_the_highest_filled_state_percent": {"F 2p": 100}, "shares_of_the_lowest_empty_state_percent": {"U 5f": 88, "F 2p": 10, "the rest": 2}}, "ground_state": {"method": "r²SCAN+U", "program": "dft", "energy_above_hull_meV_per_atom": 0, "magnetic_order": "none"}, "run_times": {"this_property": ["r²SCAN+U single point with density of states (11 atoms, 5×5×5 k-mesh, 10×10×10 k-mesh for the density of states): 31 s on 16 vCPUs (Intel Xeon)."]}}